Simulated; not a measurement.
{"formula": "LiTlHPO3", "space_group": "C2", "property": "Seebeck coefficient against doping and temperature", "of": {"carriers": "electrons"}, "method": {"name": "Boltzmann equation at a constant relaxation time, on r²SCAN's bands with spin–orbit coupling and without rVV10", "program": "The DFT code and BoltzTraP2 26.3.1", "known_error": "In our only tests with gaps over 1 eV in r²SCAN, on three oxides and TiCoSb, whose gaps reach 2.2 eV, it fell short of all 14 measured coefficients, typically by a third."}, "notes": ["BoltzTraP2 interpolated the bands from 369 k-points that symmetry leaves distinct, and misses further points near the edges by about 1 meV.", "Each mass is that of one parabolic band with as many electrons and the same conductivity or Seebeck coefficient.", "The values without an axis are for grains of all orientations side by side. In so low a symmetry the axes are the conductivity's principal ones, which are found anew at each doping and temperature.", "While one sign of carrier conducts, the coefficient depends on how the relaxation time changes with energy, and not on its length. The second set of values has scattering in proportion to the density of states, which in doped crystals missed measurements by more, nearly always falling short, and sometimes had the wrong sign.", "The highest power factor is sought among the dopings of 10¹⁷ to 10²¹ per cm³ that give the coefficient the carriers' own sign, and leave the Fermi level within 0.5 eV of the gap.", "Doping only moves the Fermi level in the static crystal's bands, which is crude at 10²¹ per cm³. Phonon drag and polarons are left out, and whether the crystal can be so doped or so heated isn't calculated.", "The remaining notes are on the crystal's structure and ground state.", "The gap in r²SCAN+rVV10 is typically 20 to 30% too narrow, by our tests.", "With spin–orbit coupling a gap in r²SCAN+rVV10 is usually too narrow, so it needn't be nearer the real one than the gap without."], "values": {"net_doping_per_cm3": [1e+18, 1e+19, 1e+20, 1e+21], "seebeck_coefficient_microvolt_per_K": {"300 K": [-681, -482, -286, -110], "600 K": [-753, -555, -357, -164], "900 K": [-781, -583, -384, -184]}, "seebeck_coefficient_with_scattering_by_density_of_states_microvolt_per_K": {"300 K": [-635, -437, -242, -71], "600 K": [-718, -519, -322, -136], "900 K": [-760, -561, -363, -170]}, "seebeck_coefficient_by_axis_microvolt_per_K": {"best conducting": {"300 K": [-682, -484, -287, -108], "600 K": [-752, -553, -355, -161], "900 K": [-778, -580, -381, -181]}, "second": {"300 K": [-667, -468, -272, -96], "600 K": [-740, -542, -344, -153], "900 K": [-775, -577, -379, -182]}, "third": {"300 K": [-698, -501, -309, -152], "600 K": [-788, -590, -392, -195], "900 K": [-807, -609, -410, -208]}}, "conductivity_over_relaxation_time_1e18_per_ohm_m_s": {"300 K": [0.01, 0.1, 0.99, 8.4], "600 K": [0.0079, 0.079, 0.78, 7.0], "900 K": [0.0064, 0.064, 0.63, 5.8]}, "conductivity_over_relaxation_time_by_axis_1e18_per_ohm_m_s": {"best conducting": {"300 K": [0.023, 0.23, 2.2, 19], "600 K": [0.018, 0.18, 1.7, 16], "900 K": [0.014, 0.14, 1.4, 13]}, "second": {"300 K": [0.0052, 0.052, 0.5, 3.9], "600 K": [0.0036, 0.036, 0.35, 3.0], "900 K": [0.0028, 0.028, 0.28, 2.5]}, "third": {"300 K": [0.0023, 0.023, 0.23, 2.3], "600 K": [0.0023, 0.023, 0.23, 2.4], "900 K": [0.0022, 0.022, 0.22, 2.1]}}, "fermi_level_above_the_conduction_band_bottom_eV": {"300 K": [-0.15, -0.08, -0.02, 0.06], "600 K": [-0.35, -0.23, -0.1, 0.03], "900 K": [-0.56, -0.38, -0.21, -0.01]}, "conductivity_mass_in_electron_masses": {"300 K": [2.8, 2.8, 2.8, 3.3], "600 K": [3.6, 3.6, 3.6, 4.0], "900 K": [4.4, 4.4, 4.5, 4.9]}, "seebeck_mass_in_electron_masses": {"300 K": [4.3, 4.3, 4.2, 4.0], "600 K": [3.7, 3.7, 3.7, 3.5], "900 K": [3.1, 3.1, 3.1, 2.8]}, "highest_power_factor_over_relaxation_time_1e10_W_per_m_K2_s": {"300 K": 11, "600 K": 19, "900 K": 20}, "doping_at_that_power_factor_per_cm3": {"300 K": 4e+20, "600 K": 8e+20, "900 K": 9e+20}, "seebeck_coefficient_at_that_power_factor_microvolt_per_K": {"300 K": -165, "600 K": -179, "900 K": -195}, "gap_of_these_bands_eV": 4.13}, "structure": {"cell": {"a": 14.194, "b": 5.006, "c": 5.317, "beta": 90.73}, "sites": [["Li", "4c", 0.2483, 0, 0.1843], ["Tl", "4c", 0.0891, 0.0319, 0.7497], ["H", "4c", 0.0568, 0.6013, 0.2177], ["P", "4c", 0.1429, 0.4919, 0.3083], ["O", "4c", 0.1362, 0.1904, 0.268], ["O", "4c", 0.1494, 0.5633, 0.5871], ["O", "4c", 0.2202, 0.6218, 0.1512]], "relaxed_in": "r²SCAN+rVV10", "starting_structure": "a measured one from the Crystallography Open Database"}, "ground_state": {"method": "r²SCAN+rVV10", "program": "dft", "energy_above_hull_meV_per_atom": 1, "magnetic_order": "none"}, "notes_on_the_results": {"notes": ["The bands have a gap of 4.13 eV, against a gap of 4.52 eV without spin–orbit coupling.", "Within 0.3 eV of their bottom, the conduction bands have minima at a point near k = (0.26, 0.4, −0.33) (4 valleys, in one spin–orbit branch), at Γ (one valley, 0.06 eV higher) and at a point near k = (0.45, 0, 0.33) (2 valleys, in one spin–orbit branch, 0.12 eV higher). Here k is in the reciprocal axes of the conventional cell. Valleys with a barrier of under 15 meV between them count as one. Where the coupling parts the spins, a valley that is named for a point may lie beside it."]}, "run_times": {"this_property": ["r²SCAN single point, 2 runs (14 atoms): 11 s (60 k-points) and 19 s (192 k-points) on 4 vCPUs (AMD EPYC).", "r²SCAN single point with band energies, 2 runs (14 atoms, 60 k-points): 8 s (bands at 68 k-points) and 11 s (bands at 110 k-points) on 16 vCPUs (AMD EPYC).", "r²SCAN+SOC single point with band energies, 3 runs (14 atoms, 60 k-points): from 24 s (bands at 57 k-points) to 46 s (bands at 299 k-points) on 16 vCPUs, summing to 1.7 min.", "BoltzTraP2, band interpolation and Boltzmann transport (14 atoms, 16 bands, 369 irreducible k-points): 7 s on 4 vCPUs (AMD EPYC).", "BoltzTraP2, band interpolation and search for valleys (14 atoms, 16 bands, 369 irreducible k-points): 4 s on 4 vCPUs (AMD EPYC).", "Together these used 35 vCPU-minutes."]}}